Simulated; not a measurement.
{"formula": "YPd7Sn2", "space_group": "I4/mmm", "property": "relaxed structure and formation energy", "method": {"name": "r²SCAN", "program": "dft", "known_error": "On alloys and other crystals with few anions or none in our tests, it missed measured formation enthalpies by 0.05 eV per atom and volumes by 1.5% on average. Its competing phases and elements may have used any of our builds. Put on one zero, their energies agreed within 0.13 meV per atom in nine of ten, but about one magnetic run in fifty ended in another state."}, "notes": ["A learned potential took the relaxation's first steps, and DFT finished it. No distortion of lower symmetry was looked for, except any that an order of spins or orbitals brings, so the crystal may be unstable against one.", "The values with spin–orbit coupling rest on a further run, with no atom moved. All the others leave it out.", "The hull is built from a list of measured and predicted phases of these elements, in the same method. Most of those were relaxed by a learned potential and then loosely by DFT, which in a few left the potential's cell as it was.", "In our tests the cohesive energies of 22 transition metals missed by 0.4 eV per atom on average, and a compound carries its elements' errors in proportion.", "The states at the Fermi level are averaged over about 0.1 eV.", "A label such as Pd1 counts that element's sites, in the structure's order.", "The formation energy is relative to hcp Y (ferromagnetic in r²SCAN, unlike the real metal; the moments lower that metal by about 40 meV per Y atom), fcc Pd (ferromagnetic in r²SCAN, unlike the real metal; the moments lower that metal by about 10 meV per Pd atom) and grey Sn.", "Our list of phases has no other structure of this formula, so none was compared.", "r²SCAN puts grey tin, the reference for Sn, about 0.1 eV per atom too far below white tin, the metal (against the real difference in Mehl et al., arXiv:2010.07168). So a metal's formation energy can be about 0.1 eV too high for each Sn atom, as our fit to measured intermetallics also finds, with a wide scatter. That changes its energy above the hull only where elemental Sn is a competing phase."], "values": {"formation_energy_eV_per_atom": -0.602, "energy_above_hull_meV_per_atom": 68, "cohesive_energy_eV_per_atom": 4.54, "band_gap_eV": 0.0, "states_at_fermi_level_per_eV_per_atom": 0.33, "unenhanced_sommerfeld_coefficient_mJ_per_K2_per_mol_of_atoms": 0.78, "density_g_per_cm3": 9.67, "volume_Å3_per_atom": 18.4, "magnetic_order": "none", "formation_energy_with_spin_orbit_eV_per_atom": -0.596, "band_gap_with_spin_orbit_eV": 0.0, "states_at_fermi_level_with_spin_orbit_per_eV_per_atom": 0.33, "dimensions_of_bonding": 3, "is_polar": false, "nearest_neighbours_Å": {"Pd–Sn": 2.66, "Y–Pd": 2.9}, "neighbours": {"Y": "12 Pd (4 at 2.90 and 8 at 2.91 Å) [cuboctahedron]", "Pd1": "4 Y at 2.90 Å and 8 Pd at 2.91 Å [cuboctahedron]", "Pd2": "4 Sn at 2.68 Å and 6 Pd (4 at 2.90 and 2 at 3.42 Å)", "Pd3": "2 Sn at 2.66 Å, 7 Pd (4 at 2.90, 2 at 2.91 and 1 at 3.42 Å) and 2 Y at 2.91 Å", "Sn": "8 Pd (4 at 2.66 and 4 at 2.68 Å) [cube]"}, "lowest_mixture_of_other_formulas": [{"formula": "Pd2Sn", "space_group": "Pnma", "share_of_atoms": 0.6, "formation_energy_eV_per_atom": -0.528, "structure_is_from": "the Materials Project"}, {"formula": "YPd3", "space_group": "Pm-3m", "share_of_atoms": 0.4, "formation_energy_eV_per_atom": -0.883, "structure_is_from": "the Materials Project"}], "energy_above_that_mixture_meV_per_atom": 68}, "structure": {"cell": {"a": 4.096, "c": 21.932}, "sites": [["Y", "2a", 0, 0, 0], ["Pd", "2b", 0, 0, 0.5], ["Pd", "4d", 0, 0.5, 0.25], ["Pd", "8g", 0, 0.5, 0.0941], ["Sn", "4e", 0, 0, 0.3286]], "relaxed_in": "r²SCAN", "before_relaxation": {"source": "a calculated one from the Alexandria database", "space_group": "I4/mmm", "cell": {"a": 4.117, "c": 22.326}, "sites": [["Y", "2a", 0, 0, 0], ["Pd", "2b", 0, 0, 0.5], ["Pd", "4d", 0, 0.5, 0.25], ["Pd", "8g", 0, 0.5, 0.0935], ["Sn", "4e", 0, 0, 0.3289]]}}, "notes_on_the_results": {"notes": ["No lower state came from starting with parallel spins."]}, "run_times": {"relaxation_and_ground_state": ["The learned potential PET-MAD, first guess at the structure, which DFT may not use (10 atoms): 9 s on 4 vCPUs (AMD EPYC).", "r²SCAN single point, 5 runs (10 atoms): from 8 s (243 k-points, light settings) to 26 s (576 k-points) on 4 vCPUs, summing to 88 s.", "r²SCAN relaxation, 2 runs (10 atoms, 4 steps): 5 s (243 k-points) and 10 s (576 k-points) on 16 vCPUs (AMD EPYC).", "r²SCAN single point with band energies (10 atoms, 256 k-points, bands at 119 k-points): 24 s on 16 vCPUs (Intel Xeon).", "r²SCAN single point with density of states (10 atoms, 147 k-points, 1,176-point k-mesh for the density of states): 33 s on 4 vCPUs (Intel Xeon).", "r²SCAN+SOC single point with density of states (10 atoms, 147 k-points, 1,176-point k-mesh for the density of states): 20 s on 16 vCPUs (AMD EPYC).", "Together these used 24 vCPU-minutes."]}}